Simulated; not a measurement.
{"material": "amorphous Ta₉₁Y₉ oxide", "family": "amorphous high-κ oxides", "design": {"base": "Ta", "second": "Y", "second_percent": 9, "third": null, "third_percent": 0, "fourth": null, "fourth_percent": 0, "nitrogen": 0}, "nominal_atomic_percent": {"O": 70.67, "Ta": 26.69, "Y": 2.64}, "method": "One cell of this glass, which learned potentials quenched from the melt and DFT then relaxed. One cell's values scatter about the glass's. Springs kept the hot anions from pairing. So fast a quench leaves more disorder than a real glass has, and the composition may really crystallise or unmix. VASP then calculated the cells in r²SCAN+rVV10 at one k-point, without spin. A cell counts as relaxed if no force is over 0.15 eV/Å. A learned potential proposes how the ions follow a strain or a field, and directions in which it slides are pinned. That can leave one cell's modulus a fifth too high. The moduli are Voigt's averages, an upper bound. Neighbours are counted within 1.32 times the cation's usual distance to its three nearest anions, and their means are over the cations. The mean bond length averages each kind of bond's median. The formation energy is from the elements' crystals and molecules, whose runs had their own cutoff and k-meshes, with no correction. The electrons' responses are plain r²SCAN's. The spectrum is of independent electrons on a finer mesh, with the empty bands raised by HSE06's shift. Tauc's line is fitted where α is 30,000 to 200,000 per cm, and no gap is given where it ends well below the cells' lowest transitions. The index is at 633 nm, from ε∞ in a finite field, with that spectrum's dispersion.", "check_against_measurements": {"summary": "Against measurements on dense films and bulk glasses of oxides and oxynitrides, this method's mean error, and its root-mean-square error in a change, were: density 1% low and 5% (45 cases); Young's modulus 18% low and 21% (29 cases); index 1% high and 3% (34 cases); dielectric constant κ 3% low and 37% (76 cases); Tauc gap 13% low and 23% (31 cases, and 1 with no value). Over amorphous materials of all sorts, they were 1% high and 2% for 50 bond lengths, and 1% high and 13% for 53 coordination numbers. No formation energy or thermal conductivity was compared.", "properties": {"density": {"bar": "met", "least_change_taken_as_resolved": "12%"}, "Young's modulus": {"bar": "missed, with an error in a change of 21% (23% among films), against a bar of 11% and 64% for predicting no change", "least_change_taken_as_resolved": "26%"}, "refractive index": {"bar": "missed, with an error in a change of 4.1% among films, against a bar of 3.5% and 19% for predicting no change", "least_change_taken_as_resolved": "7%"}, "dielectric constant κ": {"bar": "missed, with an error in a change of 37% (45% among films), against a bar of 15% and 90% for predicting no change", "least_change_taken_as_resolved": "57%"}, "Tauc gap": {"bar": "missed, with an error in a change of 23%, against a bar of 9% and 39% for predicting no change", "least_change_taken_as_resolved": "26%"}, "mean bond length": {"bar": "missed, with an error in a change of 2.7% among films, against a bar of 2% and 22% for predicting no change", "least_change_taken_as_resolved": "4%"}, "mean coordination number": {"bar": "missed, with an error in a change of 13% (15% among films), against a bar of 10% and 69% for predicting no change", "least_change_taken_as_resolved": "17%"}}}, "atoms_in_the_cell": {"O": 72, "Ta": 27, "Y": 3}, "density_g_per_cm3": 6.919, "youngs_modulus_gpa": 79.721, "mean_coordination": 5.6, "mean_bond_length_angstrom": 2.0, "formation_energy_ev_per_atom": -3.118, "static_dielectric_constant": 17.854, "refractive_index": 2.038, "tauc_gap_ev": 4.903, "bulk_modulus_gpa": 38.303, "shear_modulus_gpa": 34.568, "electronic_dielectric_constant": 3.989, "hse06_gap_between_levels_at_gamma_ev": 4.811, "failures": [], "structure_from_the_learned_potential": {"cubic_cell_side_angstrom": 11.544, "positions_angstrom": {"O": [[7.719, 6.628, 5.488], [5.82, 4.546, 3.98], [6.826, 4.89, 7.092], [5.956, 10.062, 1.092], [2.696, 0.708, 3.369], [2.953, 6.694, 3.627], [5.235, 7.029, 5.614], [6.146, 10.458, 9.928], [5.409, 7.525, 3.112], [4.507, 0.662, 1.342], [2.287, 2.491, 0.423], [9.193, 3.535, 7.47], [3.348, 1.895, 8.119], [11.242, 9.32, 0.088], [7.814, 2.834, 3.166], [10.107, 5.275, 9.465], [0.393, 7.525, 2.338], [11.382, 2.834, 4.588], [1.994, 8.143, 0.253], [9.415, 1.684, 9.17], [8.294, 6.727, 7.879], [2.621, 9.163, 2.764], [5.519, 1.349, 3.617], [5.503, 6.426, 8.64], [2.717, 5.93, 10.034], [3.479, 8.435, 8.436], [10.392, 3.769, 2.078], [2.436, 10.835, 7.536], [4.461, 8.165, 10.886], [9.259, 10.642, 9.981], [7.453, 1.252, 11.148], [6.608, 8.891, 7.464], [4.129, 4.351, 8.022], [4.938, 2.846, 5.771], [0.444, 11.125, 9.347], [7.545, 11.206, 2.927], [0.348, 5.692, 4.604], [1.622, 7.032, 7.02], [1.36, 4.6, 2.004], [10.599, 5.724, 6.799], [1.187, 2.06, 9.462], [7.532, 2.043, 5.775], [9.559, 10.037, 4.658], [10.557, 2.212, 11.428], [7.356, 5.239, 9.975], [9.402, 6.668, 0.18], [11.354, 10.24, 2.627], [1.159, 8.579, 9.258], [4.972, 3.394, 10.257], [0.819, 1.754, 2.274], [0.216, 9.412, 6.852], [2.528, 4.631, 5.675], [0.651, 4.219, 10.922], [3.031, 8.871, 5.577], [9.065, 4.362, 4.864], [10.034, 8.045, 9.349], [9.733, 0.75, 6.698], [6.818, 7.552, 0.722], [7.914, 6.172, 2.928], [9.821, 1.083, 3.478], [9.171, 9.832, 7.447], [2.182, 1.986, 5.694], [9.569, 11.464, 1.011], [1.832, 10.932, 0.848], [1.185, 4.172, 7.906], [4.958, 10.047, 3.789], [7.28, 0.2, 8.149], [8.932, 8.987, 2.175], [0.337, 11.506, 5.16], [6.739, 2.672, 8.496], [7.552, 8.4, 9.966], [3.486, 0.318, 10.24]], "Ta": [[1.283, 6.089, 3.096], [8.84, 5.187, 6.547], [6.059, 8.972, 11.133], [3.393, 3.221, 6.642], [8.311, 1.762, 7.526], [6.404, 7.013, 7.166], [7.717, 9.912, 8.627], [2.17, 0.539, 8.989], [6.379, 6.293, 4.126], [1.101, 1.404, 4.323], [2.634, 0.919, 1.484], [5.951, 4.423, 8.944], [6.399, 2.714, 4.436], [8.887, 6.515, 9.798], [11.063, 9.523, 9.841], [0.406, 3.216, 0.908], [10.436, 10.587, 6.166], [5.725, 11.237, 2.6], [9.204, 0.842, 10.95], [0.968, 5.437, 6.508], [3.839, 8.437, 3.942], [9.703, 3.008, 3.605], [1.047, 9.258, 1.55], [9.51, 10.852, 2.81], [2.745, 7.713, 10.115], [2.113, 8.988, 7.254], [8.408, 7.351, 1.572]], "Y": [[5.612, 1.192, 9.889], [2.697, 3.748, 9.86], [10.954, 3.318, 9.21]]}}, "structure_relaxed_by_dft": {"cubic_cell_side_angstrom": 11.48, "positions_angstrom": {"O": [[7.681, 6.564, 5.619], [5.896, 4.551, 3.858], [6.813, 4.762, 7.227], [6.021, 10.113, 1.045], [2.586, 0.686, 3.304], [2.923, 6.818, 3.25], [5.19, 6.674, 5.774], [6.199, 10.368, 9.898], [5.444, 7.645, 3.283], [4.495, 0.767, 1.109], [2.235, 2.573, 0.345], [9.134, 3.407, 7.41], [3.241, 1.819, 7.946], [11.219, 9.67, 11.311], [7.9, 2.697, 3.157], [9.967, 5.035, 9.414], [0.178, 7.679, 2.168], [11.436, 3.06, 4.656], [1.879, 8.138, 0.185], [9.123, 1.659, 9.259], [8.279, 6.603, 7.978], [2.543, 9.317, 2.511], [5.407, 1.542, 3.388], [5.453, 6.273, 8.796], [2.647, 5.884, 9.977], [3.535, 8.273, 8.342], [10.319, 3.842, 2.067], [2.518, 10.641, 7.29], [4.419, 8.126, 10.91], [9.069, 10.567, 10.093], [7.287, 1.203, 11.368], [6.657, 8.736, 7.417], [4.125, 4.24, 7.996], [4.937, 2.884, 5.678], [0.193, 11.016, 8.528], [7.53, 11.247, 3.099], [0.399, 5.842, 4.45], [1.698, 6.829, 6.989], [1.239, 4.799, 1.749], [10.593, 5.621, 6.76], [1.117, 1.857, 9.402], [7.422, 1.998, 5.765], [9.545, 10.152, 4.896], [10.466, 2.168, 11.385], [7.294, 5.054, 10.073], [9.349, 6.483, 0.324], [11.344, 10.324, 2.674], [1.205, 8.643, 9.113], [4.806, 3.303, 10.317], [0.846, 1.937, 2.243], [0.303, 9.096, 6.613], [2.619, 4.654, 5.475], [0.568, 4.149, 10.668], [3.045, 8.711, 5.385], [8.96, 4.358, 4.88], [10.112, 7.786, 9.551], [9.7, 0.759, 6.845], [6.857, 7.592, 0.904], [7.965, 6.27, 3.092], [10.107, 1.157, 3.65], [9.451, 9.654, 7.827], [2.209, 2.022, 5.504], [9.443, 0.049, 1.235], [1.755, 11.063, 0.718], [1.266, 3.963, 7.65], [4.861, 10.199, 3.632], [7.268, 11.45, 7.832], [8.993, 9.033, 2.307], [0.435, 0.032, 5.361], [6.597, 2.459, 8.61], [7.506, 8.221, 9.957], [3.364, 0.08, 10.006]], "Ta": [[1.192, 6.27, 2.854], [8.809, 5.119, 6.629], [6.073, 8.859, 11.13], [3.356, 3.238, 6.523], [8.144, 1.669, 7.518], [6.343, 6.836, 7.294], [7.671, 9.791, 8.617], [2.143, 0.448, 8.692], [6.35, 6.304, 4.236], [0.986, 1.436, 4.256], [2.602, 1.027, 1.453], [5.892, 4.254, 9.024], [6.399, 2.741, 4.356], [8.839, 6.317, 9.891], [10.893, 9.473, 9.469], [0.339, 3.283, 0.815], [10.584, 10.579, 6.375], [5.775, 11.327, 2.503], [9.036, 0.805, 11.043], [0.991, 5.319, 6.303], [3.747, 8.566, 3.683], [9.732, 3.084, 3.642], [0.915, 9.383, 1.339], [9.516, 10.837, 3.014], [2.733, 7.669, 10.032], [2.165, 8.797, 7.112], [8.489, 7.365, 1.711]], "Y": [[5.376, 1.112, 10.278], [2.592, 3.69, 9.729], [10.838, 3.086, 9.053]]}}, "run_times": ["melt and quench on the learned potential PET-MAD-S 1.6 (with VASP's single points, to correct its pressure), 6 runs (102 to 103 atoms): 6,411 to 10,492 s each on 4 vCPUs (AMD EPYC).", "r²SCAN+rVV10 relaxation in VASP, 6 runs (102 to 103 atoms): 381 to 3,103 s each on 16 vCPUs (AMD EPYC, Intel Xeon).", "r²SCAN response to a field in VASP, 4 runs (102 to 103 atoms): 2,335 to 4,666 s each on 16 vCPUs (AMD EPYC).", "r²SCAN+rVV10 force constants in VASP, 4 runs (102 to 103 atoms): 524 to 835 s each on 16 vCPUs (AMD EPYC, Intel Xeon).", "r²SCAN+rVV10 elastic constants in VASP, 6 runs (102 to 103 atoms): 1,132 to 2,086 s each on 16 vCPUs (AMD EPYC, Intel Xeon).", "HSE06 levels in VASP, 4 runs (102 to 103 atoms): 269 to 408 s each on 16 vCPUs (AMD EPYC, Intel Xeon).", "r²SCAN optical spectrum in VASP, 4 runs (102 to 103 atoms): 913 to 1,246 s each on 16 vCPUs (AMD EPYC)."]}